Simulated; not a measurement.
{"formula": "Ru2TaIn", "space_group": "P4/mmm", "property": "Mössbauer parameters", "of": {"nucleus": "99Ru"}, "method": {"name": "r²SCAN", "program": "dft", "known_error": "In our tests its isomer shifts missed 11 measured ones by 0.06 mm/s on average, of a range of 1.9."}, "notes": ["The parameters are for atoms at rest. Velocities are for the γ ray of 89.4 keV. The coupling is eQVzz, for the excited level's tabulated quadrupole moment Q of +231 mb (Stone, IAEA, INDC(NDS)-0833, 2021).", "The isomer shift is against Ru metal, from the density at the nucleus by a straight line that is fitted to the measured shifts of 11 sites. Four of those are complex ions, which we calculated in salts of our own choice. We haven't compared this nucleus's calculated couplings with measured ones.", "Spin–orbit coupling is left out, which can move the gradients at and beside Ta and In. In our tests it moved some heavy elements' by next to nothing, and Bi's in Bi₂Se₃ by over half."], "structure": {"cell": {"a": 3.184, "c": 6.347}, "sites": [["Ru", "2g", 0, 0, 0.2332], ["Ta", "1c", 0.5, 0.5, 0], ["In", "1d", 0.5, 0.5, 0.5]], "relaxed_in": "r²SCAN", "starting_structure": "a calculated one from the Open Quantum Materials Database"}, "values": {"sites": {"Ru": {"isomer_shift_mm_per_s": -0.36, "quadrupole_coupling_mm_per_s": -0.3, "Vzz_1e21_V_per_m2": -3.9, "asymmetry": 0, "Vzz_axis": "along c (towards a neighbouring Ru)"}}}, "ground_state": {"method": "r²SCAN", "program": "dft", "energy_above_hull_meV_per_atom": 16, "magnetic_order": "none"}, "notes_on_the_results": {"notes": ["By Löwdin's projections, Ru's d orbitals hold 7.47 electrons, and dxy + dx²−y² − (dxz + dyz)/2 − dz² is −0.06, with z along the axis of Vzz. These counts move charge from anions to cations, so they compare only between sites with like neighbours, and to about 0.03 electron. A positive imbalance makes Vzz more positive, but uneven p orbitals, which aren't counted, often outweigh it.", "The remaining notes are on the crystal's structure and ground state.", "The crystal lies 16 meV per atom above another structure of this formula, one from the Materials Project in space group Fm-3m."]}, "run_times": {"this_property": ["r²SCAN single point with electric field gradients (4 atoms, 15,000 k-points): 12 s on 16 vCPUs (AMD EPYC).", "r²SCAN single point with electric field gradients (4 atoms, 5,832 k-points): 20 s on 4 vCPUs (AMD EPYC).", "r²SCAN single point (4 atoms, 3,150 k-points): 19 s on 4 vCPUs (AMD EPYC).", "Together these used 5.8 vCPU-minutes."]}}